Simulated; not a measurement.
{"formula": "Sc2NiAg", "space_group": "P4/mmm", "property": "electron–phonon coupling and superconductivity", "method": {"name": "Harmonic phonons and their coupling to the electrons by linear response in r²SCAN, without spin–orbit coupling, and then the isotropic Eliashberg equations, with an assumed μ* of 0.13, the conventional value (arXiv:cond-mat/9604124), which we take at the phonons' root mean square energy", "program": "dft", "known_error": "In our tests on 39 superconductors it gave 0.3 to 5.5 times the measured transition temperature, and typically 1.3 times, on 20 its λ was typically 1.5 times the value inferred from experiment, and a few metals that hardly superconduct, or don't, got transitions of up to 12 K."}, "notes": ["The mesh of phonons stands for a supercell 12 Å wide. The electrons' smearing of 0.4 eV, with which the phonons were calculated, can hide a weak charge-density wave. For the sums over the Fermi surface, the phonons and their coupling were interpolated onto a much denser mesh.", "With an eighth of the points on the mesh for the Fermi surface, λ comes out within 1%, and the transition within 0.1 K. The full mesh's density of states is within 3% of the converged one. The phonons' own mesh wasn't refined. At q = (0, 0, 0.5), q = (0.5, 0, 0), q = (0.5, 0, 0.5) and q = (0.5, 0.5, 0) in the reciprocal axes of the cell that is given, where a distortion would double the primitive cell, the phonons are merely interpolated, so an instability there could be missed.", "In our test, V and two compounds of Ni got three to five times their measured transitions, and other crystals that are rich in V, Cr or Ni may too.", "Our own script gets the gap at 0 K, which is Δ and not 2Δ, from the isotropic transition by Mitrović's fit, the coherence length from that gap, and the penetration depth from λ and the plasma energy, as means over directions for a crystal without defects."], "caution": "Some of these results are doubtful; see the notes after them.", "values": {"electron_phonon_coupling_lambda": 0.5, "lambda_by_the_element_that_moves": {"Sc": 0.15, "Ni": 0.19, "Ag": 0.16}, "three_lowest_branches_share_of_lambda_percent": 52, "most_strongly_coupled_share_of_the_zone_that_gives_half_of_lambda_percent": 40, "superconducting_temperature_K": 0.79, "superconducting_temperature_at_other_mu_star_K": {"0.10": 1.4, "0.16": 0.41}, "superconducting_temperature_anisotropic_K": 0.99, "superconducting_temperature_by_mcmillans_formula_K": 0.93, "superconducting_temperature_by_allen_and_dynes_formula_K": 0.95, "superconducting_gap_meV": 0.12, "london_penetration_depth_nm": 43, "coherence_length_nm": 630, "sommerfeld_coefficient_with_phonon_enhancement_mJ_per_K2_per_mol_of_formula_units": 10, "states_of_both_spins_at_fermi_level_per_eV_per_atom": 0.71, "plasma_energy_eV": 5.6, "root_mean_square_fermi_speed_1e6_m_per_s": 0.54, "coupling_weighted_logarithmic_mean_phonon_energy_meV": 11, "coupling_weighted_root_mean_square_phonon_energy_meV": 14, "lambda_times_mean_square_phonon_energy_meV2": 110, "phonon_energy_below_which_half_of_lambda_lies_meV": 9.6, "highest_phonon_energy_meV": 32}, "structure": {"cell": {"a": 3.207, "c": 6.895}, "sites": [["Sc", "2g", 0, 0, 0.2221], ["Ni", "1c", 0.5, 0.5, 0], ["Ag", "1d", 0.5, 0.5, 0.5]], "relaxed_in": "r²SCAN", "starting_structure": "a calculated one from the Alexandria database"}, "ground_state": {"method": "r²SCAN", "program": "dft", "energy_above_hull_meV_per_atom": 2, "magnetic_order": "none"}, "notes_on_the_results": {"notes": ["The anisotropic transition temperature is from equations that let the gap vary over the Fermi surface, and follow the density of states away from the Fermi level. At a quarter of that temperature, the middle 90% of the states at the Fermi level have gaps of 0.090 to 0.195 meV, a spread of 77% of their mean. With a transition under 1 K, that spread is unsure, and isn't among the values."]}, "run_times": {"this_property": ["r²SCAN single point (4 atoms, 128 k-points): 4 s on 4 vCPUs (Intel Xeon).", "r²SCAN relaxation (4 atoms, 512 k-points, 4 steps): 12 s on 4 vCPUs (Intel Xeon).", "r²SCAN relaxation (4 atoms, 2,904 k-points, 4 steps): 12 s on 16 vCPUs (Intel Xeon).", "r²SCAN DFPT electron–phonon coupling with its ground state, Boltzmann resistivity and Eliashberg equations (4 atoms, 486 k-points, 18-point q-mesh, 9,216-point fine k- and q-mesh): 46 min on 16 vCPUs (Intel Xeon).", "Together these used 12 vCPU-hours."]}}